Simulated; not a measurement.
{"formula": "La3SiN4F", "space_group": "Pnma", "property": "surface energy and band edges", "of": {"face": "(0 1 1)", "termination": "F, with La at 0.19 Å beneath it as cut"}, "method": {"name": "r²SCAN on a slab, with HSE06 for the band edges that are marked so", "program": "dft", "known_error": "In our tests on ten faces, ionisation energies were on average 0.4 eV off in HSE06 and 0.8 in r²SCAN, and up to 1.1 and 1.7 too low (MgO), and seven faces' affinities 0.3 and 0.4 eV off on average, and up to 0.9 and 1.2; the surface energy is untested."}, "notes": ["The band edges are the crystal's own, and leave out the face's states in the gap.", "The cut breaks 19.4 La–N (2.52 to 3.01 Å) and 7.8 La–F (2.77 to 2.95 Å) bonds per nm², for the two new faces together.", "The slab is bare and stoichiometric. A learned potential (PET-OMat) chose its cut and starting positions, from which r²SCAN relaxed it, with its middle held. A reconstruction may have been missed.", "The remaining notes are on the crystal's structure and ground state.", "The gap in r²SCAN is typically 20 to 30% too narrow, by our tests."], "caution": "Some of these results are doubtful; see the notes after them.", "values": {"surface_energy_J_per_m2": 0.99, "ionisation_energy_eV": 2.78, "electron_affinity_eV": 0.41, "ionisation_energy_hse06_eV": 3.09, "electron_affinity_hse06_eV": 0.06, "gap_at_face_eV": 1.98, "empty_surface_states_below_conduction_bottom_eV": 0.39, "tensile_surface_stress_averaged_over_directions_N_per_m": 0.5, "outer_atoms_move_out_from_slab_middle_A": {"F": -0.11}}, "structure": {"cell": {"a": 9.936, "b": 7.739, "c": 6.9}, "sites": [["La", "4c", 0.0335, 0.25, 0.0861], ["La", "8d", 0.1624, 0.0253, 0.5995], ["Si", "4c", 0.3935, 0.25, 0.809], ["N", "4c", 0.2232, 0.25, 0.8731], ["N", "4c", 0.4925, 0.25, 0.0199], ["N", "8d", 0.0777, 0.5568, 0.1906], ["F", "4c", 0.2736, 0.25, 0.3378]], "relaxed_in": "r²SCAN", "starting_structure": "a calculated one from the Materials Project", "slab": {"atoms": 108, "thickness_A": 15.5, "surface_cell": {"a": 9.94, "b": 10.37, "gamma": 90.0}}}, "ground_state": {"method": "r²SCAN", "program": "dft", "energy_above_hull_meV_per_atom": 0, "magnetic_order": "none"}, "notes_on_the_results": {"notes": ["The lowest of the face's empty states lies only 0.80 eV under the vacuum level, and so may reach well outside the face.", "The surface stress isn't converged with thickness: a thinner slab gives -0.1 N/m."]}, "run_times": {"this_property": ["The learned potential PET-OMat, first guess at the structure, which DFT may not use (36 atoms): 10 s on 4 vCPUs (AMD EPYC).", "The learned potential PET-OMat, screening and relaxations of candidate slabs, 4 runs: from 60 s (at most 128 atoms, 1 face) to 9.0 min (at most 128 atoms, 11 faces) on 16 vCPUs, summing to 15 min.", "r²SCAN relaxation in a fixed cell, 6 runs (cell with vacuum): from 35 s (72 atoms, 4 k-points, 6 steps) to 1.7 min (108 atoms, 9 k-points, 7 steps) on 16 vCPUs (Intel Xeon), summing to 6.3 min.", "r²SCAN single point, 8 runs (cell with vacuum): from 11 s (72 atoms, 9 k-points) to 59 s (72 atoms, 4 k-points) on 16 vCPUs, summing to 5.7 min.", "r²SCAN single point, 4 runs: from 18 s (36 atoms, 36 k-points) to 59 s (72 atoms, 4 k-points, cell with vacuum) on 4 vCPUs (Intel Xeon), summing to 2.0 min.", "r²SCAN single point with band energies, 3 runs (108 atoms, cell with vacuum): from 45 s (9 k-points, bands at 14 k-points) to 4.8 min (9 k-points, bands at 16 k-points) on 16 vCPUs, summing to 7.9 min.", "r²SCAN single point with band energies, 2 runs (36 atoms, bands at 1 k-point): 22 s (24 k-points) and 25 s (3×3×3 k-mesh) on 4 vCPUs (Intel Xeon).", "HSE06 single point with band energies (36 atoms, 24 k-points, bands at 2 k-points): 34 s on 32 vCPUs (AMD EPYC).", "HSE06 single point, 3 runs (72 atoms, 4 k-points, cell with vacuum): 86 s to 3.1 min each on 16 vCPUs (Intel Xeon), summing to 7.3 min.", "Together these used 12 vCPU-hours.", "These runs were for 3 cuts of its faces together."]}}